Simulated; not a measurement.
{"formula": "ThRhSb", "space_group": "F-43m", "property": "relaxed structure and formation energy", "method": {"name": "r²SCAN+rVV10", "program": "our DFT code", "known_error": "On compounds with a large volume per atom in our tests, it missed measured formation enthalpies by 0.06 eV per atom and volumes by 1.7% on average. Its competing phases and elements may have used one too. Put on one zero, their energies agreed within 0.13 meV per atom in nine of ten, but about one magnetic run in fifty ended in another state."}, "notes": ["A learned potential took the relaxation's first steps, and DFT finished it. No distortion of lower symmetry was looked for, except any that an order of spins or orbitals brings, so the crystal may be unstable against one.", "The values with spin–orbit coupling rest on a further run, with no atom moved. All the others leave it out. In our tests on ThN and ThTe, the coupling raised the formation energy by 0.01 eV per atom in our DFT code, but by 0.06 and 0.03 in VASP.", "The hull is built from a list of measured and predicted phases of these elements, in the same method. Most of those were relaxed by a learned potential and then loosely by DFT, which in a few left the potential's cell as it was.", "In our tests the cohesive energies of 22 transition metals missed by 0.4 eV per atom on average, and a compound carries its elements' errors in proportion.", "In our tests the cohesive energies of Th to Cm missed by up to 1 eV per atom.", "The formation energy is relative to fcc Th, fcc Rh and rhombohedral Sb.", "Thorium has no stable isotope, so this crystal is radioactive.", "Without spin–orbit coupling, a narrow gap in r²SCAN+rVV10 of a compound of Sb, Te, Hg or Tl can be too wide as well as too narrow."], "values": {"formation_energy_eV_per_atom": -1.156, "energy_above_hull_meV_per_atom": 0, "cohesive_energy_eV_per_atom": 6.15, "band_gap_eV": 0.9, "gap_is_direct": false, "least_direct_gap_eV": 1.3, "density_g_per_cm3": 10.18, "volume_Å3_per_atom": 24.83, "magnetic_order": "none", "formation_energy_with_spin_orbit_eV_per_atom": -1.16, "band_gap_with_spin_orbit_eV": 0.89, "least_direct_gap_with_spin_orbit_eV": 1.28, "dimensions_of_bonding": 3, "is_polar": false, "nearest_neighbours_Å": {"Rh–Sb": 2.89, "Th–Rh": 2.89}, "neighbours": {"Th": "4 Rh at 2.89 Å and 6 Sb at 3.34 Å", "Rh": "4 Sb at 2.89 Å and 4 Th at 2.89 Å", "Sb": "4 Rh at 2.89 Å and 6 Th at 3.34 Å"}, "lowest_mixture_of_other_formulas": [{"formula": "Th3Rh3Sb4", "space_group": "I-43d", "share_of_atoms": 0.833, "formation_energy_eV_per_atom": -1.073, "structure_is_by_analogy": true}, {"formula": "ThRh", "space_group": "Cmcm", "share_of_atoms": 0.167, "formation_energy_eV_per_atom": -0.972, "structure_is_from": "the Materials Project"}], "energy_above_that_mixture_meV_per_atom": -100}, "structure": {"cell": {"a": 6.679}, "sites": [["Th", "4a", 0, 0, 0], ["Rh", "4c", 0.25, 0.25, 0.25], ["Sb", "4b", 0.5, 0.5, 0.5]], "relaxed_in": "r²SCAN+rVV10", "before_relaxation": {"source": "a calculated one from the Materials Project", "space_group": "F-43m", "cell": {"a": 6.707}, "sites": [["Th", "4a", 0, 0, 0], ["Rh", "4c", 0.25, 0.25, 0.25], ["Sb", "4b", 0.5, 0.5, 0.5]]}}, "notes_on_the_results": {"notes": ["Learned potentials relaxed some other structures of this formula and put them higher, and DFT didn't calculate them. The nearest is in space group Pnma, and is estimated to lie about 95 meV per atom higher.", "The relaxed crystal is itself among the listed phases, one from the Materials Project, and the Materials Project or the COD lists a sample in its space group.", "No moments survive from a start with parallel spins.", "The band gap is indirect, from Γ to a point near k = (0.5, 0, 0). The least direct gap lies at Γ. Here k is in the reciprocal axes of the conventional cell."]}, "run_times": {"relaxation_and_ground_state": ["Our DFT code, r²SCAN+rVV10 single point, 3 runs (3 atoms): from 5 s (6×6×6 k-mesh) to 6 s (8×8×8 k-mesh) on 4 vCPUs (AMD EPYC), summing to 17 s.", "Our DFT code, r²SCAN+rVV10 relaxation (3 atoms, 6×6×6 k-mesh, 4 steps): 6 s on 4 vCPUs (AMD EPYC).", "Our DFT code, r²SCAN+rVV10 single point with band energies, 2 runs (3 atoms, 7×7×7 k-mesh): 5 s (bands at 8 k-points) and 7 s (bands at 72 k-points) on 4 vCPUs (AMD EPYC).", "Our DFT code, r²SCAN+rVV10+SOC single point with band energies (3 atoms, 6×6×6 k-mesh, bands at 9 k-points): 9 s on 4 vCPUs (AMD EPYC).", "Together these used 2.9 vCPU-minutes."]}}